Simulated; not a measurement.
{"formula": "CrAl7", "space_group": "Fm-3m", "property": "magnetic ground state among collinear orders", "method": {"name": "r²SCAN", "program": "dft", "known_error": "On metals of V to Ni other than oxides and halides in our tests, it told rightly whether a magnet has a net moment or is an antiferromagnet in 82 of 96, made strong magnets' net moments 14% too large on average, and gave moments to 13 of 22 that have no magnetic order. Its competing phases and elements may have used any of our builds. Put on one zero, their energies agreed within 0.13 meV per atom in nine of ten, but about one magnetic run in fifty ended in another state."}, "notes": ["The moments are spins alone, and a site's is that within a sphere whose radius is about 0.4 of its atom's shortest bond.", "A label such as Al1 counts that element's sites, in the structure's order.", "The polarisation is averaged over about 0.1 eV.", "Moments that are too large can reverse the polarisation's sign, as they do in iron.", "r²SCAN puts the magnetic metals Cr, Fe and Co too low in energy beside many of their compounds, so one that has been made can seem unstable, most of all where that element is among its competing phases.", "In our tests r²SCAN made most magnetic metals' net moments too large, a few by over half. A weak moment can be several times too large, and even a large one may not be real."], "caution": "Some of these results are doubtful; see the notes after them.", "values": {"magnetic_order": "ferromagnetic", "kind_of_order_is_decided_in_this_method": true, "net_moment_μB_per_formula_unit": 3.49, "magnetisation_T": 0.33, "site_moments_μB": {"Cr": 3.24, "Al1": 0.05}, "spin_polarisation_at_fermi_level_percent": 12, "list_of_orders": [{"order": "parallel spins", "energy_meV_per_magnetic_atom": 0}, {"order": "spins opposed in 1/4 of the Cr–Cr pairs at 5.60 Å", "energy_meV_per_magnetic_atom": 100}, {"order": "spins opposed in 2/3 of the Cr–Cr pairs at 5.60 Å", "energy_meV_per_magnetic_atom": 191}, {"order": "spins opposed in half of the Cr–Cr pairs at 5.60 Å", "energy_meV_per_magnetic_atom": 241}]}, "structure": {"cell": {"a": 7.925}, "sites": [["Cr", "4a", 0, 0, 0], ["Al", "4b", 0.5, 0.5, 0.5], ["Al", "24d", 0, 0.25, 0.25]], "relaxed_in": "r²SCAN", "starting_structure": "a calculated one from the Alexandria database"}, "ground_state": {"method": "r²SCAN", "program": "dft", "energy_above_hull_meV_per_atom": 43}, "notes_on_the_results": {"notes": ["By their coarse meshes of k-points, the list's energies can be several meV off.", "This is the lowest state found from four collinear starts. The list's distances and energies, per Cr, are from rougher runs with fewer k-points, on the structure relaxed from parallel spins. With the two compared states relaxed and with the full k-points, the best other state of short period (spins opposed in 2/3 of the pairs at 5.60 Å) lies 197 meV per Cr higher. An order that turns over less often, as with two layers up and two down, or unevenly, as with one spin in four, lies closer to parallel spins, at +100 meV per Cr in the rougher runs, but isn't counted as the best other state."]}}